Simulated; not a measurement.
{"formula": "Lu3TlC", "space_group": "Pm-3m", "property": "Bader charges", "method": {"name": "r²SCAN, with Bader's analysis of the density", "program": "our DFT code", "known_error": "In our tests on over 100 crystals, our DFT code's and VASP's mean charges of an element differed by 0.01 e in the median, and by about 0.3 e at most, in perchlorates, where our DFT code's match a calculation with all the electrons."}, "notes": ["A Bader charge is not an oxidation state: in a salt it's usually smaller, and in an alloy it also counts how the atoms share the space.", "Our own script averages the atoms' charges, and gives any maximum of the density on a bond between two like atoms of a non-metal or metalloid to those atoms.", "Electrons between the atoms, as in an electride, count as an atom's unless the density has a maximum there.", "The values leave out spin–orbit coupling."], "structure": {"cell": {"a": 4.75}, "sites": [["Lu", "3c", 0, 0.5, 0.5], ["Tl", "1a", 0, 0, 0], ["C", "1b", 0.5, 0.5, 0.5]], "relaxed_in": "r²SCAN", "starting_structure": "a calculated one from the Materials Project"}, "values": {"mean_charges_e": {"Lu": 1.56, "Tl": -2.32, "C": -2.36}, "mean_basin_volumes_Å3": {"Lu": 16.1, "Tl": 41.4, "C": 17.5}}, "ground_state": {"method": "r²SCAN", "program": "our DFT code", "energy_above_hull_meV_per_atom": 0, "magnetic_order": "none"}, "run_times": {"this_property": ["Our DFT code, r²SCAN single point with Bader charges (5 atoms, 864 k-points): 11 s on 4 vCPUs (AMD EPYC)."]}}